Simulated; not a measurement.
{"formula": "Ru7B3", "space_group": "P6_3mc", "property": "Raman spectrum", "method": {"name": "harmonic modes at Γ, from force constants by perturbation theory in r²SCAN", "program": "The DFT code, with our own scripts for the modes and their symmetries", "known_error": "In our tests on 8 metals, half of 23 measured Raman lines were met within 2.1%, but three were 13 to 15% off."}, "notes": ["Only a few kinds of bond are examined in naming a mode's motion, so it may also stretch others.", "The lines' areas aren't calculated.", "The k-points can move a metal's low modes far: in our tests a denser mesh raised one by half in one metal, and made a large imaginary one real in another."], "caution": "Some of these results are doubtful; see the notes after them.", "values": {"lines_allowed_by_symmetry": 25, "strongest_line_cm-1": null, "strongest_line_percent_of_area": null, "strongest_line_efficiency_1e-9_per_cm_per_sr": null, "total_efficiency_1e-9_per_cm_per_sr": null, "lines": [{"frequency_cm-1": 108, "symmetry": "E1", "kinetic_energy_and_motion": "Ru 96%"}, {"frequency_cm-1": 109, "symmetry": "E2", "kinetic_energy_and_motion": "Ru 95%"}, {"frequency_cm-1": 128, "symmetry": "E2", "kinetic_energy_and_motion": "Ru 98%"}, {"frequency_cm-1": 133, "symmetry": "A1", "kinetic_energy_and_motion": "Ru 100%"}, {"frequency_cm-1": 146, "symmetry": "E1", "kinetic_energy_and_motion": "Ru 98%"}, {"frequency_cm-1": 151, "symmetry": "E2", "kinetic_energy_and_motion": "Ru 97%"}, {"frequency_cm-1": 156, "symmetry": "E2", "kinetic_energy_and_motion": "Ru 98%"}, {"frequency_cm-1": 178, "symmetry": "A1", "kinetic_energy_and_motion": "Ru 97%"}, {"frequency_cm-1": 183, "symmetry": "E2", "kinetic_energy_and_motion": "Ru 98%"}, {"frequency_cm-1": 187, "symmetry": "A1", "kinetic_energy_and_motion": "Ru 99%"}, {"frequency_cm-1": 187, "symmetry": "E1", "kinetic_energy_and_motion": "Ru 97%"}, {"frequency_cm-1": 191, "symmetry": "E1", "kinetic_energy_and_motion": "Ru 99%"}, {"frequency_cm-1": 208, "symmetry": "A1", "kinetic_energy_and_motion": "Ru 100%"}, {"frequency_cm-1": 210, "symmetry": "E2", "kinetic_energy_and_motion": "Ru 99%"}, {"frequency_cm-1": 215, "symmetry": "E1", "kinetic_energy_and_motion": "Ru 100%"}, {"frequency_cm-1": 228, "symmetry": "E2", "kinetic_energy_and_motion": "Ru 99%"}, {"frequency_cm-1": 238, "symmetry": "E1", "kinetic_energy_and_motion": "Ru 97%"}, {"frequency_cm-1": 442, "symmetry": "E1", "kinetic_energy_and_motion": "B 91%; stretches Ru–B"}, {"frequency_cm-1": 456, "symmetry": "E2", "kinetic_energy_and_motion": "B 93%; stretches Ru–B"}, {"frequency_cm-1": 471, "symmetry": "E1", "kinetic_energy_and_motion": "B 95%; stretches Ru–B"}, {"frequency_cm-1": 485, "symmetry": "A1", "kinetic_energy_and_motion": "B 93%; stretches Ru–B"}, {"frequency_cm-1": 497, "symmetry": "E2", "kinetic_energy_and_motion": "B 96%; stretches Ru–B"}, {"frequency_cm-1": 598, "symmetry": "E2", "kinetic_energy_and_motion": "B 96%; stretches Ru–B"}, {"frequency_cm-1": 609, "symmetry": "E1", "kinetic_energy_and_motion": "B 97%; stretches Ru–B"}, {"frequency_cm-1": 650, "symmetry": "A1", "kinetic_energy_and_motion": "B 99%; stretches Ru–B"}], "optical_modes_by_where_symmetry_allows_them": {"Raman": "10E2", "Raman and infrared": "6A1 + 9E1", "neither Raman nor infrared": "3A2 + 7B1 + 3B2"}}, "structure": {"cell": {"a": 7.46, "c": 4.703}, "sites": [["Ru", "2b", "1/3", "2/3", 0], ["Ru", "6c", 0.1214, 0.8786, 0.1712], ["Ru", "6c", 0.457, 0.543, 0.4977], ["B", "6c", 0.1897, 0.8103, 0.7607]], "relaxed_in": "r²SCAN", "starting_structure": "a measured one from the Crystallography Open Database"}, "ground_state": {"method": "r²SCAN", "program": "dft", "energy_above_hull_meV_per_atom": 72, "magnetic_order": "none"}, "notes_on_the_results": {"notes": ["In r²SCAN the crystal has no gap, so any laser would be in resonance.", "A separate calculation of its harmonic spectrum, by frozen waves, found no imaginary mode at its own wavevectors."]}, "run_times": {"this_property": ["r²SCAN DFPT Γ-point phonons with their ground state (20 atoms, 539 k-points): 77 min on 16 vCPUs (AMD EPYC)."]}}